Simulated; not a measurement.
{"formula": "Ag10Si4O13", "space_group": "P-1", "property": "point defect", "of": {"defect": "P on Si's site", "site": ["Si", "2i", 0.0716, 0.966, 0.2499]}, "method": {"name": "r²SCAN supercell at one k-point, searched from several starting structures in PBEsol, corrected for its size, and set against HSE06's band edges", "program": "VASP 6.6.1, with our DFT code for the band edges and the permittivity, and pydefect 0.10.1 for the correction"}, "notes": ["Only the nearest neighbours are listed, so longer bonds may be left out.", "The remaining notes are on the crystal's structure and ground state.", "r²SCAN puts Cu's and Ag's filled d levels too high, so such a compound's gap is typically 0.8 to 1.5 eV too narrow, and can close."], "caution": "Some of these results are doubtful; see the notes after them.", "structure": {"cell": {"a": 7.996, "b": 9.211, "c": 11.367, "alpha": 112.49, "beta": 98.25, "gamma": 101.56}, "sites": [["Ag", "2i", 0.0114, 0.1968, 0.076], ["Ag", "2i", 0.1231, 0.5983, 0.1341], ["Ag", "2i", 0.1678, 0.7192, 0.4202], ["Ag", "2i", 0.1539, 0.4058, 0.4205], ["Ag", "2i", 0.2131, 0.1654, 0.5626], ["Ag", "2i", 0.3208, 0.3695, 0.9295], ["Ag", "2i", 0.3049, 0.0693, 0.0606], ["Ag", "2i", 0.3836, 0.7673, 0.0431], ["Ag", "2i", 0.4269, 0.8691, 0.3282], ["Ag", "2i", 0.4297, 0.267, 0.4076], ["Si", "2i", 0.0716, 0.966, 0.2499], ["Si", "2i", 0.2159, 0.577, 0.7451], ["Si", "2i", 0.2637, 0.9106, 0.7344], ["Si", "2i", 0.4464, 0.5118, 0.2511], ["O", "2i", 0.0158, 0.791, 0.1226], ["O", "2i", 0.1093, -0.005, 0.7082], ["O", "2i", 0.1154, 0.4093, 0.6166], ["O", "2i", 0.1572, 0.7287, 0.7216], ["O", "2i", 0.1691, 0.5797, 0.8793], ["O", "2i", 0.1768, 0.1185, 0.2231], ["O", "2i", 0.1893, 0.9588, 0.376], ["O", "2i", 0.2745, 0.4215, 0.1271], ["O", "2i", 0.3675, 0.8872, 0.6208], ["O", "2i", 0.3894, 0.5578, 0.3892], ["O", "2i", 0.3914, 0.0143, 0.8809], ["O", "2i", 0.4311, 0.6176, 0.7606], ["O", "2i", 0.4318, 0.3268, 0.7556]], "relaxed_in": "r²SCAN", "starting_structure": "a measured one from the Crystallography Open Database"}, "values": {"host_band_gap_eV": 1.63, "stable_charges": [1, 0], "transition_levels": [{"charges": "+1/0", "above_valence_band_eV": 1.58, "below_conduction_band_eV": 0.05, "kind": "shallow donor"}], "formation_energy_with_fermi_level_at_valence_band_top_eV": {"+1": -0.53, "0": 1.05}, "formation_energy_with_fermi_level_in_mid_gap_eV": 0.29, "growth_for_these_energies": {"chemical_potentials_from_elements_at_0_K_eV": {"P": -8.1, "Si": -8.23}, "in_equilibrium_with": ["the phases into which the crystal would decompose, in its place", "solid SiO₂ from the Materials Project", "solid Ag₄SiO₄ from the Materials Project", "solid Ag₃O from the Materials Project", "solid Ag₃PO₄ (structure by analogy)"]}}, "ground_state": {"method": "r²SCAN", "program": "our DFT code", "energy_above_hull_meV_per_atom": 23, "magnetic_order": "none"}, "notes_on_the_results": {"notes": ["Charges from +1 to −1 were calculated, in a supercell of 108 atoms whose images lie 10.9 Å apart. There, at one mean-value k-point, away from Γ, VASP relaxed 13 defect structures with PBEsol, and then, with r²SCAN, the best at each charge that the defect held. A relaxation stops, often at its first step in the second functional, once it is predicted to gain under 4 meV more in the first or 8 meV in the second, and that gain is counted. One that runs out of steps may have up to 50 meV left. The size correction (after Kumagai and Oba) uses a static permittivity of 9.8 to 15.2 by axis. Of three sites it is on the one that is lowest at a charge of +1, by 0.20 and 0.24 eV in PBEsol. Its other charges were started only there, and on another site its levels may differ. Of the four sites that Si has, only three were calculated.", "Aligned by the mean electrostatic potential, HSE06's valence-band top lies 0.77 eV below r²SCAN's, and its conduction-band bottom 0.21 eV above r²SCAN's, whose gap is 0.65 eV with the supercell's settings. Unless it is said below, a deep level stays put while those edges move, so its depth changes by that edge's shift.", "The level (+1/0) is shallow: no deeper state of its electron was found by a search that began in PBEsol, and a hydrogen-like model with a calculated band mass of 0.52 free-electron masses binds it by roughly 0.052 eV.", "At a charge of +1, it has 4 O at 1.53 to 1.57 Å, where Si had 4 O at 1.62 to 1.65 Å.", "By these energies the crystal can't form from O₂ at 1000 K and 1 bar (−1.10 eV for O), so, of the growths that its competing phases allow, the one that needs the least of that gas is taken, whether or not it is the best. These energies put the crystal 23 meV per atom above its competing phases of other formulas, which is within the functional's error, so it is taken as level with them, which narrows the chemical potentials' range or fixes them.", "At a charge of −1 the extra electrons spread widely from each of the search's usual starting structures that settled in PBEsol, whose conduction band lies too low. So four distorted starting structures were relaxed again at a k-point where that band lies 0.38 eV higher. The lowest structure that kept those electrons localised wasn't the best at that charge back at the usual k-point. A DX centre isn't ruled out.", "With the Fermi level at the valence-band top, the formation energy is 3.39 eV at a charge of −1. By these runs that charge is never stable, and in a larger cell the defect may not keep it.", "With the Fermi level less than 0.53 eV above the valence-band top its energy is below zero, so it would form until it had pushed the Fermi level back.", "The remaining notes are on the crystal's structure and ground state.", "The crystal's relaxation moved far from the starting structure."], "on_the_method": {"known_error": "Twenty donors' levels were 0.15 eV from measured ones on average, but the seven deeper than 0.1 eV were 0.4 off and the worst 1.4; formation energies were 0.5 eV off for Schottky and Frenkel pairs, nearly all in halides, and a like calculation of neutral oxygen vacancies was 0.8 eV off."}}, "run_times": {"this_property": ["Our DFT code, r²SCAN single point (54 atoms, 18 k-points): 15 s on 16 vCPUs (AMD EPYC).", "Our DFT code, HSE06 single point with band energies (54 atoms, 12 k-points, bands at 1 k-point): 7.5 min on 32 vCPUs (AMD EPYC).", "Our DFT code, r²SCAN single point with band energies (54 atoms, 36 k-points, bands at 4 k-points): 28 s on 16 vCPUs (AMD EPYC).", "Our DFT code, r²SCAN DFPT Γ-point phonons, permittivity and Born charges with their ground state (54 atoms, 60 k-points, further k-points of its own for the field's response): 61 min on 16 vCPUs (AMD EPYC).", "pydefect, finite-size charge corrections, 13 runs: 2 s each on 4 vCPUs (Intel Xeon), summing to 26 s.", "Its runs, timed or not, include those on the perfect crystal, and any on an element, but not those behind its hull of competing phases."]}}